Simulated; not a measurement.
{"material": "amorphous SiO₂/largely crystalline HfO₂ with an oxide layer of 75% Nd and 25% Sr", "family": "dipole layers between amorphous silica and largely crystalline hafnia", "design": {"dopant": "Nd", "codopant": "Sr", "share": 25}, "added_cations_1e14_per_cm2": {"Nd": 5.44, "Sr": 1.81}, "method": "Learned potentials made this structure. NEP89 quenched the two films, and PET-MAD relaxed them, and then, with every mass set to 25 u, melted the middle of the stack at 5000 K, held it at 3200 K for 4.5 ps, cooled it to 1400 K in 9 ps and then to 100 K, and relaxed it. r²SCAN in our DFT code at 500 eV (PAW, Γ point, dipole correction) then relaxed it for up to 12 steps, towards 0.12 eV/Å. Atoms tagged 0 stayed where the potentials put them, and those tagged 2 moved as one body. The undoped stacks' and crystalline oxides' values were calculated beforehand in our DFT code, with the same PAW files. A threshold shift is the vacuum step of a blank, which is the same stack with a layer of HfO₂, less this stack's. The learned potential is poor for open 4f shells, so it melted La in place of Nd, and only the DFT relaxation tells the two apart. There Nd is trivalent, with its 4f electrons held in the core, so their levels are left out of the gap.", "check_against_measurements": "This method missed its check: for six elements, differences between mean shifts were 0.32 V off, where 0.25 was allowed and predicting no change gives 0.44. That supports a large change's direction, and not its size. The other quantities are unchecked. No measured shift was compared for Nd. Measured with Sr alone, in other stacks: the most negative of five caps of unknown dose (Kirsch et al., Applied Physics Letters, 2008), whose shifts were 0.25 to 0.6 V in size (Sivasubramani et al., VLSI Symposium 2007).", "limits": "There is no silicon channel, gate metal or fixed charge, and the layer was put at the interface by hand. The potentials have no explicit long-range electrostatics. PET-MAD's energies favour large dipoles more than r²SCAN's do, so it probably exaggerates differences between layers. The slab's free faces can set its gap. The melt's height is fixed by an assumed volume for each oxide, which the added thickness mostly repeats.", "note": "This is one small glass. Its step scatters from glass to glass by 0.6 to 1.2 V, depending on the layer, so only the mean of many is a prediction. A state's shares are as our DFT code divides it among the atoms, and another division would give other shares.", "caution": "Some of these results are doubtful; see the notes after them.", "zero_of_the_shifts": "The blank only adds HfO₂ to HfO₂, which should shift nothing, yet its vacuum step lies 0.26 ± 0.05 V from that of the stack with no layer, for an unknown cause. So the zero of these shifts is unsure by about that much, and those from the blank were mostly more negative than the measured ones.", "threshold_shift_of_all_cells_V": {"mean": -0.916, "standard_error": 0.079, "cells": 127, "mean_from_the_stack_with_no_layer": -0.652}, "r2SCAN": {"vacuum_step_hafnia_less_silica_eV": -0.649, "slab_gap_eV": 4.478, "highest_filled_state_shares": {"Si": 0.0, "O": 0.94, "Hf": 0.03, "Sr": 0.0, "Nd": 0.02}, "lowest_empty_state_shares": {"Si": 0.0, "O": 0.39, "Hf": 0.61, "Sr": 0.0, "Nd": 0.0}, "threshold_shift_V": -1.203, "largest_force_left_eV_per_angstrom": 0.901, "dopants": {"Nd": {"effective_coordination_number": 5.84, "oxygen_bond_angstrom": 2.407, "share_of_its_oxygens_on_Si": 0.19, "share_of_its_oxygens_on_Hf": 0.81}, "Sr": {"effective_coordination_number": 4.88, "oxygen_bond_angstrom": 2.534, "share_of_its_oxygens_on_Si": 0.75, "share_of_its_oxygens_on_Hf": 0.38}}, "Si_O_Si_bridges": 42, "oxygens_on_one_Si": 12, "O_O_bonds": 0}, "structure_from_the_learned_potentials": {"cell_angstrom": [10.5, 10.5, 29.0], "elements": "Si Si Si O O O O O Si O O O O O O O O O Si O Si O O O Si O O O O O Si O Si O O Si Si O Si Si Si O O O Si O O O Si O O Si O Si Si O O O O O O O O Si O O O Si Si O Si Si Hf O O Hf Hf O Hf O O O O O O Hf O Hf O Hf Hf O O Hf Hf O O O O Hf O O Hf O O O O Hf Hf Hf O Hf O O O O O Hf O O O O O Hf O Hf Hf O Hf O O O Hf O Hf O O O O O Hf O O O Sr Nd O Sr Nd O O Nd Nd Nd O O O O O O O O Nd", "tags": "1010001100100101101101001010101101011000111101100110110100011001010110001221222122211212222212121222111211211122111121211121212211112222212111211111111111111111111", "positions_angstrom": [[7.488, 5.716, 14.028], [5.356, 6.507, 5.706], [5.582, 1.506, 9.002], [4.18, 5.397, 5.545], [1.628, 4.806, 5.474], [1.114, 8.47, 7.64], [4.943, 2.412, 10.158], [1.287, 7.385, 14.662], [8.049, 5.33, 5.918], [6.78, 2.412, 8.371], [7.844, 9.204, 14.2], [6.089, 2.103, 5.854], [2.906, 4.525, 7.77], [2.312, 2.842, 9.549], [0.042, 10.028, 5.842], [10.249, 2.517, 9.9], [1.685, 4.781, 12.987], [6.75, 5.894, 5.113], [2.928, 5.576, 9.016], [6.779, 4.371, 13.515], [1.043, 8.726, 6.048], [5.423, 8.046, 9.673], [2.514, 9.02, 5.489], [9.442, 9.755, 8.174], [1.042, 1.808, 9.26], [4.476, 9.098, 7.392], [9.066, 5.403, 14.173], [7.927, 3.803, 6.426], [2.857, 1.114, 12.459], [8.487, 1.21, 6.623], [9.316, 3.732, 10.418], [3.816, 9.652, 11.034], [0.017, 8.71, 8.798], [8.054, 3.19, 11.198], [3.513, 2.834, 5.832], [2.434, 10.477, 11.445], [7.693, 8.519, 12.757], [0.571, 7.324, 5.388], [4.574, 1.642, 6.206], [4.758, 7.742, 8.226], [3.625, 3.321, 10.389], [0.618, 6.995, 12.041], [5.963, 0.103, 9.695], [1.665, 0.555, 10.096], [0.358, 5.767, 5.827], [10.195, 4.592, 11.474], [0.687, 8.858, 10.211], [5.62, 6.753, 7.289], [9.351, 6.058, 8.352], [1.761, 5.609, 10.172], [8.874, 4.823, 9.283], [4.083, 9.208, 5.812], [7.336, 6.909, 12.842], [1.035, 5.477, 11.7], [9.804, 0.37, 7.046], [9.594, 7.401, 9.145], [4.896, 7.964, 5.087], [0.142, 5.61, 7.448], [4.504, 1.344, 7.81], [6.46, 9.144, 11.835], [4.143, 4.828, 9.84], [0.369, 1.413, 7.75], [4.37, 0.25, 5.388], [2.797, 7.798, 14.878], [9.456, 5.36, 5.091], [3.663, 3.533, 11.957], [3.315, 7.041, 8.393], [0.237, 8.501, 11.719], [5.394, 9.391, 10.63], [8.207, 6.273, 7.239], [3.06, 4.377, 6.146], [7.349, 2.369, 6.835], [4.998, 6.38, 16.09], [9.852, 5.498, 23.857], [6.355, 8.305, 23.912], [8.069, 0.352, 19.724], [1.106, 9.456, 23.481], [9.854, 0.248, 23.858], [8.103, 4.205, 23.486], [7.997, 9.49, 18.062], [1.104, 7.986, 22.091], [1.102, 5.462, 21.899], [2.853, 5.498, 23.852], [4.043, 6.878, 14.375], [3.157, 7.644, 16.511], [2.854, 1.622, 22.382], [8.476, 4.033, 16.977], [8.106, 9.455, 23.485], [6.351, 3.055, 23.913], [6.353, 1.619, 22.388], [1.103, 4.206, 23.48], [8.101, 2.734, 22.099], [4.727, 6.631, 18.231], [2.855, 6.872, 22.382], [6.442, 8.02, 18.635], [4.612, 0.211, 21.9], [8.203, 1.714, 18.234], [2.855, 8.308, 23.908], [4.609, 5.462, 21.901], [4.604, 4.206, 23.483], [0.579, 2.034, 13.441], [2.846, 6.764, 20.223], [9.834, 8.12, 18.523], [8.104, 7.985, 22.096], [9.734, 9.562, 19.887], [1.021, 6.604, 18.119], [8.103, 5.459, 21.902], [4.651, 5.303, 19.775], [9.881, 2.643, 17.422], [0.938, 0.388, 19.732], [4.606, 7.986, 22.094], [9.852, 1.62, 22.385], [6.351, 9.559, 19.908], [9.832, 1.503, 20.312], [4.564, 4.455, 16.422], [6.261, 6.634, 20.257], [8.103, 0.21, 21.903], [2.358, 2.856, 13.402], [6.353, 5.496, 23.86], [1.358, 9.164, 18.679], [4.615, 1.43, 17.919], [2.88, 4.348, 19.308], [1.102, 0.211, 21.898], [8.235, 9.95, 16.062], [9.857, 8.307, 23.908], [2.804, 7.83, 18.483], [4.607, 9.456, 23.483], [1.102, 2.735, 22.091], [1.104, 5.357, 19.76], [9.511, 1.004, 15.834], [6.367, 1.528, 20.293], [9.998, 6.626, 20.222], [6.355, 6.869, 22.386], [4.604, 2.736, 22.093], [9.853, 6.871, 22.384], [6.354, 0.246, 23.861], [2.855, 0.248, 23.851], [6.0, 4.104, 19.057], [2.852, 3.058, 23.906], [4.162, 9.311, 18.612], [4.732, 0.446, 19.737], [2.837, 1.133, 20.227], [9.854, 3.057, 23.91], [9.797, 8.517, 16.511], [6.204, 4.696, 11.298], [10.419, 5.984, 15.856], [1.297, 9.597, 12.374], [8.91, 3.026, 13.519], [8.163, 4.922, 19.549], [1.004, 1.441, 18.001], [0.718, 3.737, 16.29], [4.634, 10.174, 16.238], [1.048, 0.215, 14.725], [2.775, 3.022, 17.298], [8.148, 6.925, 18.332], [6.841, 6.173, 15.422], [9.171, 8.775, 12.028], [6.626, 0.698, 15.911], [3.03, 9.398, 14.657], [5.949, 8.326, 16.668], [10.38, 3.991, 19.03], [2.829, 1.924, 15.138], [6.443, 2.904, 16.994]]}, "structure_after_r2SCAN": {"cell_angstrom": [10.5, 10.5, 29.0], "elements": "Si Si Si O O O O O Si O O O O O O O O O Si O Si O O O Si O O O O O Si O Si O O Si Si O Si Si Si O O O Si O O O Si O O Si O Si Si O O O O O O O O Si O O O Si Si O Si Si Hf O O Hf Hf O Hf O O O O O O Hf O Hf O Hf Hf O O Hf Hf O O O O Hf O O Hf O O O O Hf Hf Hf O Hf O O O O O Hf O O O O O Hf O Hf Hf O Hf O O O Hf O Hf O O O O O Hf O O O Sr Nd O Sr Nd O O Nd Nd Nd O O O O O O O O Nd", "tags": "1010001100100101101101001010101101011000111101100110110100011001010110001221222122211212222212121222111211211122111121211121212211112222212111211111111111111111111", "positions_angstrom": [[7.587, 6.276, 14.201], [5.356, 6.507, 5.706], [5.589, 1.511, 8.983], [4.18, 5.397, 5.545], [1.628, 4.806, 5.474], [1.114, 8.47, 7.64], [4.945, 2.331, 10.194], [1.158, 8.419, 14.523], [8.049, 5.33, 5.918], [6.78, 2.412, 8.371], [7.808, 9.754, 14.029], [6.089, 2.103, 5.854], [2.906, 4.525, 7.77], [2.304, 2.942, 9.67], [0.042, 10.028, 5.842], [10.258, 2.594, 9.957], [1.773, 4.879, 12.918], [6.75, 5.894, 5.113], [3.015, 5.565, 9.013], [6.921, 4.807, 14.026], [1.043, 8.726, 6.048], [5.442, 8.054, 9.66], [2.514, 9.02, 5.489], [9.442, 9.755, 8.174], [1.039, 1.888, 9.257], [4.476, 9.098, 7.392], [9.169, 6.064, 14.251], [7.927, 3.803, 6.426], [3.019, 1.436, 12.084], [8.487, 1.21, 6.623], [9.342, 3.837, 10.502], [3.918, 9.771, 10.948], [0.017, 8.71, 8.798], [8.129, 3.42, 11.429], [3.513, 2.834, 5.832], [2.559, 10.65, 11.292], [7.776, 8.855, 12.713], [0.571, 7.324, 5.388], [4.574, 1.642, 6.206], [4.758, 7.742, 8.226], [3.716, 3.35, 10.416], [0.846, 7.161, 12.091], [6.058, 0.088, 9.534], [1.73, 0.581, 9.924], [0.358, 5.767, 5.827], [10.256, 4.818, 11.433], [0.68, 8.915, 10.202], [5.62, 6.753, 7.289], [9.351, 6.058, 8.352], [1.876, 5.688, 10.171], [8.889, 4.81, 9.266], [4.083, 9.208, 5.812], [7.339, 7.262, 12.876], [1.134, 5.637, 11.656], [9.804, 0.37, 7.046], [9.614, 7.393, 9.152], [4.896, 7.964, 5.087], [0.142, 5.61, 7.448], [4.504, 1.344, 7.81], [6.596, 9.342, 11.688], [4.263, 4.813, 9.768], [0.369, 1.413, 7.75], [4.37, 0.25, 5.388], [2.714, 8.718, 14.803], [9.456, 5.36, 5.091], [3.888, 3.775, 11.955], [3.315, 7.041, 8.393], [0.404, 8.663, 11.771], [5.474, 9.449, 10.532], [8.207, 6.273, 7.239], [3.06, 4.377, 6.146], [7.349, 2.369, 6.835], [4.99, 7.467, 15.934], [9.815, 6.825, 23.638], [6.319, 9.632, 23.693], [8.0, 1.565, 19.498], [1.069, 10.783, 23.262], [9.817, 1.575, 23.639], [8.066, 5.532, 23.267], [7.97, 10.663, 17.897], [1.067, 9.313, 21.872], [1.066, 6.788, 21.68], [2.816, 6.825, 23.634], [4.044, 7.996, 14.199], [2.917, 8.201, 16.377], [2.817, 2.949, 22.164], [8.55, 5.306, 17.142], [8.069, 10.782, 23.267], [6.314, 4.382, 23.694], [6.316, 2.946, 22.169], [1.067, 5.533, 23.262], [8.065, 4.061, 21.88], [4.72, 7.874, 18.021], [2.818, 8.199, 22.164], [6.361, 9.272, 18.413], [4.576, 1.538, 21.681], [8.135, 2.86, 17.968], [2.818, 9.635, 23.689], [4.572, 6.789, 21.682], [4.568, 5.532, 23.264], [0.713, 2.182, 13.431], [2.802, 8.078, 19.998], [9.749, 9.314, 18.387], [8.068, 9.312, 21.878], [9.705, 10.807, 19.718], [0.866, 7.815, 17.99], [8.066, 6.786, 21.684], [4.612, 6.529, 19.556], [9.892, 3.914, 17.878], [0.939, 1.541, 19.521], [4.57, 9.313, 21.876], [9.815, 2.946, 22.166], [6.262, 10.818, 19.68], [9.828, 2.792, 19.945], [4.551, 5.576, 16.27], [6.195, 7.912, 20.052], [8.066, 1.536, 21.684], [2.481, 3.01, 13.284], [6.316, 6.823, 23.641], [1.281, 10.36, 18.349], [4.647, 2.725, 17.742], [2.809, 5.63, 19.064], [1.066, 1.538, 21.68], [7.876, 10.822, 15.79], [9.82, 9.634, 23.69], [2.755, 9.016, 18.212], [4.571, 10.783, 23.264], [1.065, 4.062, 21.873], [1.088, 6.647, 19.624], [9.286, 1.615, 15.452], [6.337, 2.787, 20.083], [9.936, 7.963, 20.05], [6.318, 8.196, 22.168], [4.568, 4.063, 21.874], [9.816, 8.198, 22.166], [6.318, 1.573, 23.643], [2.818, 1.575, 23.632], [5.961, 5.376, 18.837], [2.815, 4.385, 23.688], [4.071, 10.558, 18.314], [4.696, 1.718, 19.508], [2.801, 2.382, 20.011], [9.818, 4.384, 23.691], [9.644, 9.422, 16.29], [6.159, 4.735, 11.684], [10.336, 6.976, 15.917], [1.488, 9.813, 12.276], [9.308, 3.576, 13.753], [8.034, 6.282, 19.382], [1.018, 2.621, 17.841], [0.65, 4.907, 16.49], [4.492, 11.546, 16.07], [0.502, 0.274, 14.725], [2.802, 4.196, 17.054], [8.053, 8.162, 18.159], [6.862, 6.962, 15.479], [9.344, 8.938, 12.154], [6.531, 1.816, 15.623], [2.85, 10.346, 14.911], [5.933, 9.536, 16.404], [10.234, 5.272, 19.257], [3.195, 2.857, 15.121], [6.527, 4.145, 16.685]]}, "notes_on_the_results": {"known_limit": "Where our DFT code holds a lanthanide's 4f shell in the core, it uses pslibrary's PAW files with an added f projector. That projector was set by agreement with VASP, so a repeat in VASP isn't wholly independent. "}, "run_times": ["melt and quench of 2 cells with the learned potential PET-MAD, 64 runs (163 atoms): 2,033 to 6,012 s each on 4 vCPUs (AMD EPYC, Intel Xeon).", "r²SCAN relaxation in our DFT code, 127 runs (163 atoms): 137 to 803 s each on 16 vCPUs (AMD EPYC, Intel Xeon).", "HSE06 single point in our DFT code, 4 runs (163 atoms): 498 to 912 s each on 16 vCPUs (AMD EPYC, Intel Xeon)."]}